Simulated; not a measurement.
{"formula": "Ca4AgBi", "space_group": "C2/c", "property": "electric field gradients and quadrupole couplings", "method": {"name": "r²SCAN", "program": "dft", "known_error": "In our tests on 74 crystals, none a known magnet or with a U, 83 quadrupole couplings lay typically 10% from the measured ones, but small ones can be far off, and in four salts with nearly degenerate d orbitals Fe's Mössbauer splittings were mostly 1.6 to 3 times too large."}, "notes": ["The gradients are for atoms at rest. Vzz is the tensor's principal value of largest size. A coupling is the size of eQVzz/h, for the isotope's tabulated quadrupole moment Q (Stone, IAEA, INDC(NDS)-0833, 2021, and for Bi arXiv:2503.19488). A site's number counts its element's sites in the structure's order. The gradients are calculated with harder PAW data than usual, which can change the gradients at elements other than Bi by about a tenth.", "Spin–orbit coupling is left out, which can move the gradients at and beside Bi. In our tests it moved some heavy elements' by next to nothing, and Bi's in Bi₂Se₃ by over half.", "The gradients are those of the magnetic state, whose order, uneven filling of the orbitals or slight distortion can give a site a gradient or an asymmetry that the structure's symmetry forbids. Where it makes a site's atoms differ, the largest is given. An NQR line leaves out the hyperfine field of that order, which would split it.", "The remaining notes are on the crystal's structure and ground state.", "r²SCAN can give a metal moments that are too large, or that the real one lacks, and can choose the wrong order."], "caution": "Some of these results are doubtful; see the notes after them.", "values": {"sites": {"Ca1": {"Vzz_1e21_V_per_m2": -1.44, "asymmetry": 0.15, "isotope": "43Ca", "quadrupole_coupling_size_MHz": 1.42, "highest_NQR_line_MHz": 0.304}, "Ca2": {"Vzz_1e21_V_per_m2": -2.05, "asymmetry": 0.69, "isotope": "43Ca", "quadrupole_coupling_size_MHz": 2.02, "highest_NQR_line_MHz": 0.411}, "Ag": {"Vzz_1e21_V_per_m2": -4.16, "asymmetry": 0.85}, "Bi": {"Vzz_1e21_V_per_m2": 14.6, "asymmetry": 0.39, "Vzz_axis": "at 67° to its shortest bond (to Ca)", "isotope": "209Bi", "quadrupole_coupling_size_MHz": 149, "highest_NQR_line_MHz": 24.5}}}, "structure": {"cell": {"a": 9.961, "b": 14.143, "c": 6.842, "beta": 122.58}, "sites": [["Ca", "8f", 0.1214, 0.1772, 0.0973], ["Ca", "8f", 0.2054, 0.4396, 0.2832], ["Ag", "4e", 0, 0.0022, 0.25], ["Bi", "4e", 0, 0.6354, 0.25]], "relaxed_in": "r²SCAN", "starting_structure": "a calculated one from the Alexandria database"}, "ground_state": {"method": "r²SCAN", "program": "dft", "energy_above_hull_meV_per_atom": 94, "magnetic_order": "ferromagnetic", "kind_of_order_is_decided_in_this_method": false}, "notes_on_the_results": {"notes": ["By Löwdin's projections, Bi's p orbital along the axis of Vzz holds 1.40 electrons, and the two across it 1.44 each on average. These counts move charge from anions to cations, so they compare only between sites with like neighbours, and to about 0.03 electron. In our tests an imbalance of under 0.2 electron followed the gradient poorly.", "At Ca1, Ca2 and Ag, a coarser mesh of k-points may change the gradient by up to a quarter, or by 0.04 × 10²¹ V/m² where it is small.", "Where the asymmetry is near 1, Vzz's sign and axis say little.", "The remaining notes are on the crystal's structure and ground state.", "The magnetic order is undecided, since no order with opposed spins was tried."]}, "run_times": {"this_property": ["r²SCAN single point with electric field gradients, 2 runs (12 atoms, spin-polarised, 800 eV cutoff): 2.5 min (240 k-points) and 6.6 min (480 k-points) on 16 vCPUs (AMD EPYC).", "r²SCAN single point, 2 runs (12 atoms, 240 k-points, spin-polarised): 1.8 to 2.4 min each on 16 vCPUs (AMD EPYC).", "Together these used 3.5 vCPU-hours."]}}